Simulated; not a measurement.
{"formula": "CaPdIn", "space_group": "P-62m", "property": "orbital make-up of the electronic states", "method": {"name": "r²SCAN, with Löwdin's projections of the states", "program": "our DFT code", "known_error": "In our tests on 61 crystals, our DFT code and VASP agreed within 0.05 eV on a centre and 1 point on a share nine times in ten, but another choice of orbitals often changes a share by 10 to 60% of itself, and typically moves a centre by 0.1 eV, or by 0.3 for an early metal's d and 0.7 for a metal's p."}, "notes": ["Our DFT code projects the states on free atoms' orbitals, made orthogonal by Löwdin's method, and our own script averages over energy, so counts and shares are approximate.", "A shell's centre is the mean energy of the middle 80% of its filled states, over all its element's atoms, and its marks are the means around their 10% and 90% points. Its count includes its share of the bonds, so a formally empty shell has one too.", "Energies are from the Fermi level, and states are counted down to −12 eV, or −17 for In 5s and In 5p. A shell may have gaps between its marks, so its centre is a mean and needn't be a level. Weight in a distant band can pull a mark far out, and the centre too.", "Densities of states are of both spins, and are converged to about 5%, except beside narrow peaks and in dips. Those at the Fermi level are averaged over about 0.1 eV, so beside a steep edge they take in its tail.", "The rest of the states lies in shells that aren't named, such as most elements' outer s, or in no orbital, as between the atoms. Most metals' empty p shells aren't projected on, so their neighbours' counts and shares take in part of that weight.", "The empty d shell of Ca is projected on for the shares, and not for the counts.", "The d shell of Ca is wide enough to take in part of the neighbours' states, so its weight at the Fermi level can be too high.", "These states are calculated without spin–orbit coupling, which would split In 5p."], "caution": "The crystal's structure or ground state is in some doubt; see the notes after the results.", "values": {"filled_shells": {"Pd 4d": {"electrons_per_atom": 9.5, "centre_eV": -3.04, "lower_mark_eV": -3.8, "upper_mark_eV": -2.3}, "In 5s": {"electrons_per_atom": 1.4, "centre_eV": -5.47, "lower_mark_eV": -7.6, "upper_mark_eV": -1.3}, "In 5p": {"electrons_per_atom": 2.4, "centre_eV": -2.33, "lower_mark_eV": -5.1, "upper_mark_eV": -0.3}}, "states_at_the_fermi_level_per_eV_per_atom": 0.59, "mean_states_per_eV_per_atom_in_ranges_from_the_fermi_level": {"−1.5 to 0 eV": 0.4, "−0.3 to 0 eV": 0.38, "0 to 0.3 eV": 0.52, "0 to 1.5 eV": 0.51}, "shares_at_the_fermi_level_percent": {"In 5p": 49, "Ca 3d": 24, "Pd 4d": 13, "In 5s": 4, "the rest": 9}, "states_at_the_fermi_level_per_eV_per_atom_of_its_element": {"Ca 3d": 0.43, "Pd 4d": 0.24, "In 5s": 0.071, "In 5p": 0.88}}, "structure": {"cell": {"a": 7.533, "c": 4.124}, "sites": [["Ca", "3f", 0.4085, 0, 0], ["Pd", "1a", 0, 0, 0], ["Pd", "2d", "1/3", "2/3", 0.5], ["In", "3g", 0.7462, 0, 0.5]], "relaxed_in": "r²SCAN", "starting_structure": "a calculated one from the Alexandria database"}, "ground_state": {"method": "r²SCAN", "program": "our DFT code", "energy_above_hull_meV_per_atom": 23, "magnetic_order": "none"}, "notes_on_the_results": {"notes": ["Within 1.5 eV of the Fermi level the density of states, per eV and atom and averaged over about 0.1 eV, is highest (0.67) at +0.75 eV. It stays above half of that from −1.88 to +1.33 eV, which reaches beyond those 1.5 eV. Within 1.5 eV of the Fermi level it is lowest (0.25) at the upper end of that range.", "The remaining notes are on the crystal's structure and ground state.", "The crystal lies 23 meV per atom above another structure of this formula, one from the Materials Project in space group Pnma."]}, "run_times": {"this_property": ["Our DFT code, r²SCAN single point with density of states, 2 runs (9 atoms, 324 k-points, 1,600-point k-mesh for the density of states): 23 to 32 s each on 16 vCPUs (AMD EPYC).", "Of these, the runs added for the analysis of the shells (methods run: r²SCAN) used 8.5 vCPU-minutes.", "Of these, the runs added for the analysis of the Fermi level (methods run: r²SCAN) used 6.1 vCPU-minutes.", "A calculation may also rest on runs that weren't added for it."]}}